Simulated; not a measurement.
{"property": "formation energy and charge levels of a defect in a 2D semiconductor or insulator", "host": "monolayer h-BN (honeycomb)", "formula": "BN", "defect": "O on a site of B beside C on a site of N", "symbol": "O_B–C_N", "series": ["Atoms on a site of B, beside C on a site of N, in monolayer h-BN, with what is put in changing", "Monolayers with O on the site of a cation beside C on the site of an anion, with the host changing"], "method": "Plane-wave PAW DFT in our DFT code, on a free-standing monolayer that repeats only in its plane, with no symmetry and no vibrations. r²SCAN+rVV10 made 95 rough relaxations in a cell of 50 sites at one k-point, from different sites, remade bonds, random moves and net spins, and from the lowest neutral shapes among 120 relaxations in a learned potential. The search had no starts from the learned potential PET-MAD. In 3,051 other cases its starts gave a neutral form over 0.1 eV (4% of a typical gap) below the other first starts' in 1.0%, and such a form of another defect in 2.4%. That test covered only neutral states. r²SCAN+rVV10 relaxed the lowest few at each charge in the main cell of 162 sites at Γ, and HSE06, which has no dispersion here, relaxed the lowest few of those, and each charge's shape at the next. r²SCAN+rVV10 also tried HSE06's lowest. rev-vdW-DF2 relaxed only r²SCAN+rVV10's lowest, or failing that HSE06's. Each of these three functionals has its own lattice, which is held. Forces were brought under 0.025 eV/Å. The charges from −2 to +2 were tried. The screened hybrid is a single point on HSE06's structure. It is r²SCAN with a share of exact exchange that follows the sheet's calculated screening, from 18% at short range to 100% at long range. Spin–orbit coupling is only in the values that name it, which are single points with any moment along the normal. Each listed charge's lowest state in the main cell was tested by our DFT code's search for lower electronic states. A charged cell is corrected to a lone defect by our own form of the dielectric-slab correction (after Komsa and others, Phys. Rev. X 4, 031044), with r²SCAN+rVV10's static polarisabilities and the far atoms' potentials.", "lab_check_and_known_error": "This kind missed its lab check for levels, sites and ionisation energies, and passed it for the type of doping. The levels were measured by tunnelling in Mo and W dichalcogenides on substrates, while these sheets are free, and are themselves uncertain by 0.1 to 0.35 eV. With spin–orbit shifts added, HSE06's one-electron levels missed 21 measured depths by 0.30 eV on average (14% of the gap, against a mark of 10%), mostly by being shallower, and ordered 87% of clearly different pairs rightly. Its charge transition levels missed 12 by 0.29 eV (15%), the screened hybrid's by 0.27 (14%), and both ordered only 55% rightly. HSE06 had the measured type of doping in 24 of 26 cases, and the site, shape or spin in 10 of 14, some of them measured on thicker crystals, and two hosts' ionisation energies missed by 3% on average. Before doubtful measurements were set aside those were 25 of 29, 10 of 15 and, for three hosts, 6%. No formation energy was checked against a measurement. In r²SCAN+rVV10, and mostly in Mo and W dichalcogenides, a cell about twice as large moved formation energies and levels by 0.02 eV on average (under 1% of the mean energy or gap), though a shallow carrier's can move by 0.2. In that functional VASP repeated 49 formation energies to 0.02 eV on average (0.7% of their mean size), and 99 levels to under 0.01 eV (0.3% of the gap). In 59 cases from across this kind, a search with three times the starts found an HSE06 state that was over 0.1 eV lower (4% of a typical gap) at 10 of 195 charges, by up to 0.85 eV, though at none in a Mo or W dichalcogenide.", "definitions": "A defect counts as named while its guests stay near their sites and no other atom leaves its own by most of a bond. Other defects of the same atoms, such as swaps, weren't searched in full. Charge transition levels are thermodynamic, between the lowest shapes and spins found at each charge, and include the weakly screened energy of charging a sheet in vacuum. Of the band gaps, only the screened hybrid's and G₀W₀'s have that energy too, so a level just beyond another method's edge (a negative depth) can be inside a free sheet's gap. The screened hybrid's depths can be a few tenths of an eV too large, as its gap is mostly wider than G₀W₀'s and lacks spin–orbit coupling. A substrate or a dielectric would narrow the gap, and make donors and acceptors shallower. A carrier spreads over the cell if its mean weight on the outer half of the atoms is over 60% of that on all. A charge that is only such a carrier isn't counted, and a method that doesn't hold a charge has no value for its levels. A defect that is positive at mid-gap acts as a donor, and one that is negative as an acceptor, while a neutral one may still be a deep trap. There two charges are given where a level lies within 0.1 eV, and a neutral defect's spread carrier counts as given up. The screening length is 2π times the in-plane polarisability. One-electron levels are Kohn–Sham eigenvalues above that method's valence band, aligned by the far atoms with no charge correction. They're among the ten bands on either side of the last filled one, less those that spread over the cell. Without spin or spin–orbit coupling each holds two electrons. HSE06's solid reservoirs have r²SCAN+rVV10's cells, which are scaled to its own minimum unless they hold layers, chains or molecules. In a limit that is rich in one of the host's elements, the monolayer sets the other's, and no further compound is considered. A method in which the monolayer is unstable against its elements has no such limits. Heights count from the bent sheet, and nearest atoms are in Å from the defect's middle, with z along the normal. Moments are Hirshfeld's. A small v is a vacancy.", "notes": ["In HSE06 at the charges -1 and -2 the O is bonded only to the C, so the pair's name fits poorly there.", "The bottom of this sheet's conduction band is a weakly bound state near the vacuum level, so depths from it are less sure.", "In HSE06 and r²SCAN+rVV10 neutral O_B–C_N is metastable, since the same atoms are lower as another defect, which is described at the end. No barrier between them was calculated, and no other neutral value is of that form.", "O_B–C_N(+2) bends or strains the whole cell, so its energy depends on the cell's size.", "O_B–C_N(+1) is counted, in r²SCAN+rVV10 and the runs that start from it, with another shape. There: One O lies 0.86 Å along the normal and 0.65 Å sideways from a site of N, with 1 C at 1.28 Å and 1 B at 1.49 Å. From it, that site's other neighbours are 1 B at 2.49 Å. One C lies 0.35 Å along the normal and 0.93 Å sideways from a site of N, with 1 O at 1.28 Å, 1 N at 1.36 Å and 1 B at 1.62 Å. A site of B is empty, and around it N–N is 2.87 Å, against 2.50 Å in the perfect sheet. The two sites are 1.44 Å apart. The sheet bends by 0.8 Å across the cell. The O and the C are 1.29 Å apart.", "O_B–C_N(+1) bends or strains the whole cell, so its energy depends on the cell's size.", "O_B–C_N(0) is counted, in r²SCAN+rVV10 and the runs that start from it, with a net spin of 2 μB (but nearer 0 with spin–orbit coupling, where it's free).", "O_B–C_N(0) has another spin within 0.05 eV in HSE06, so its spin is undecided.", "O_B–C_N(0) has opposed moments in HSE06, which favours them, so it may be a broken-symmetry stand-in for the true spin state. Its largest moment is 0.7 μB there, and 0.7 in r²SCAN+rVV10.", "O_B–C_N(0) ended with other moments in r²SCAN+rVV10 with spin–orbit coupling than it started with.", "O_B–C_N(-2) bends or strains the whole cell, so its energy depends on the cell's size.", "O_B–C_N(-2) fits the model of its charge poorly, so its correction is less sure."], "host_values": {"lattice_constants_Å": {"HSE06": [2.495], "r²SCAN+rVV10": [2.499], "rev-vdW-DF2": [2.509]}, "bonds_in_HSE06_Å": {"B–N": [1.44]}, "band_gap_eV": {"HSE06": 5.67, "screened hybrid": 7.72, "r²SCAN+rVV10": 5.21, "rev-vdW-DF2": 4.36, "r²SCAN+rVV10 with spin–orbit coupling": 5.21, "G₀W₀ from r²SCAN, on HSE06's structure": 7.34}, "valence_band_from_the_vacuum_eV": {"HSE06": -6.57, "screened hybrid": -7.85, "r²SCAN+rVV10": -6.04, "rev-vdW-DF2": -5.97, "r²SCAN+rVV10 with spin–orbit coupling": -6.04}, "static_screening_length_in_r²SCAN+rVV10_Å": 8.6, "formation_energy_eV_per_formula_unit": {"HSE06": -2.67, "r²SCAN+rVV10": -2.69, "rev-vdW-DF2": -2.55}}, "formation_energy_when_neutral_eV": {"caution": "Some of these results are doubtful; see the notes after them.", "from O₂ gas, graphite, α-B and N₂ gas": {"HSE06": 9.27, "r²SCAN+rVV10": 9.1, "rev-vdW-DF2": 8.82}, "on the two limits": "They are lower bounds, since a guest's own compounds with the host's elements may form first, which can raise them by several eV.", "B-rich, with O from O₂ gas and C from graphite": {"HSE06": 6.6, "r²SCAN+rVV10": 6.41, "rev-vdW-DF2": 6.27}, "N-rich, with O from O₂ gas and C from graphite": {"HSE06": 6.6, "r²SCAN+rVV10": 6.41, "rev-vdW-DF2": 6.27}, "notes_on_the_results": {"caution": ["At the charge 0, r²SCAN+rVV10 has another shape or spin than HSE06, and rev-vdW-DF2 starts from that. At the charge 0 the same atoms were 5.0 eV lower as another defect, in HSE06, which isn't counted. The defect bends or strains the whole cell, so its energies depend on the cell's size, and a substrate would change them."]}}, "energy_to_part_it_into_its_two_neutral_defects_eV": {"HSE06": 3.17, "r²SCAN+rVV10": 3.12, "rev-vdW-DF2": 2.99}, "charge_with_the_Fermi_level_at_mid_gap": {"HSE06": "0", "screened hybrid": "0", "r²SCAN+rVV10": "0 or -1", "rev-vdW-DF2": "-1"}, "charges_stable_within_the_gap": {"HSE06": [1, 0, -1], "screened hybrid": [2, 1, 0, -1, -2]}, "charge_transition_levels": [{"transition": "(+2/+1)", "caution": "Some of these results are doubtful; see the notes after them.", "from_the_vacuum_eV": {"HSE06": -7.35, "screened hybrid": -7.52, "r²SCAN+rVV10": -9.06, "rev-vdW-DF2": -8.9, "r²SCAN+rVV10 with spin–orbit coupling": -9.06}, "above_the_valence_band_eV": {"HSE06": -0.78, "screened hybrid": 0.33, "r²SCAN+rVV10": -3.02, "rev-vdW-DF2": -2.93, "r²SCAN+rVV10 with spin–orbit coupling": -3.02}, "below_the_conduction_band_eV": {"HSE06": 6.45, "screened hybrid": 7.39, "r²SCAN+rVV10": 8.22, "rev-vdW-DF2": 7.29, "r²SCAN+rVV10 with spin–orbit coupling": 8.23}, "notes_on_the_results": {"caution": ["At the charge +1, r²SCAN+rVV10 has another shape or spin than HSE06, and rev-vdW-DF2 starts from that."]}}, {"transition": "(+1/0)", "caution": "Some of these results are doubtful; see the notes after them.", "from_the_vacuum_eV": {"HSE06": -5.8, "screened hybrid": -6.06, "r²SCAN+rVV10": -4.18, "rev-vdW-DF2": -4.35, "r²SCAN+rVV10 with spin–orbit coupling": -4.19}, "above_the_valence_band_eV": {"HSE06": 0.76, "screened hybrid": 1.79, "r²SCAN+rVV10": 1.86, "rev-vdW-DF2": 1.63, "r²SCAN+rVV10 with spin–orbit coupling": 1.85}, "below_the_conduction_band_eV": {"HSE06": 4.9, "screened hybrid": 5.93, "r²SCAN+rVV10": 3.34, "rev-vdW-DF2": 2.74, "r²SCAN+rVV10 with spin–orbit coupling": 3.36}, "notes_on_the_results": {"caution": ["At the charge +1, r²SCAN+rVV10 has another shape or spin than HSE06, and rev-vdW-DF2 starts from that. At the charge 0, r²SCAN+rVV10 has another shape or spin than HSE06, and rev-vdW-DF2 starts from that. At the charge 0 the same atoms were 5.0 eV lower as another defect, in HSE06, which isn't counted."]}}, {"transition": "(0/-1)", "caution": "Some of these results are doubtful; see the notes after them.", "from_the_vacuum_eV": {"HSE06": -3.43, "screened hybrid": -3.38, "r²SCAN+rVV10": -3.52, "rev-vdW-DF2": -3.91, "r²SCAN+rVV10 with spin–orbit coupling": -3.51}, "above_the_valence_band_eV": {"HSE06": 3.14, "screened hybrid": 4.47, "r²SCAN+rVV10": 2.52, "rev-vdW-DF2": 2.07, "r²SCAN+rVV10 with spin–orbit coupling": 2.53}, "below_the_conduction_band_eV": {"HSE06": 2.53, "screened hybrid": 3.25, "r²SCAN+rVV10": 2.69, "rev-vdW-DF2": 2.3, "r²SCAN+rVV10 with spin–orbit coupling": 2.67}, "notes_on_the_results": {"caution": ["At the charge 0, r²SCAN+rVV10 has another shape or spin than HSE06, and rev-vdW-DF2 starts from that. At the charge 0 the same atoms were 5.0 eV lower as another defect, in HSE06, which isn't counted."]}}, {"transition": "(-1/-2)", "caution": "Some of these results are doubtful; see the notes after them.", "from_the_vacuum_eV": {"HSE06": -0.56, "screened hybrid": -0.58, "r²SCAN+rVV10": -0.49, "rev-vdW-DF2": -0.75, "r²SCAN+rVV10 with spin–orbit coupling": -0.49}, "above_the_valence_band_eV": {"HSE06": 6.01, "screened hybrid": 7.27, "r²SCAN+rVV10": 5.55, "rev-vdW-DF2": 5.22, "r²SCAN+rVV10 with spin–orbit coupling": 5.55}, "below_the_conduction_band_eV": {"HSE06": -0.34, "screened hybrid": 0.45, "r²SCAN+rVV10": -0.34, "rev-vdW-DF2": -0.86, "r²SCAN+rVV10 with spin–orbit coupling": -0.35}, "notes_on_the_results": {"caution": ["At the charge -2 the same atoms were 0.7 eV lower as another defect, in r²SCAN+rVV10's rough search, though against the neutral state the counted one then gained most of that in the main cell."]}}], "agreement_of_the_methods": "HSE06, r²SCAN+rVV10 and rev-vdW-DF2 agree on the sign of the formation energy from the elements, and span 0.45 eV, or 5% of the largest. HSE06, screened hybrid, r²SCAN+rVV10 and rev-vdW-DF2 disagree on its charge at mid-gap, though a level lies close to there. From the vacuum, the 4 functionals' (+2/+1) levels span 1.71 eV, or 30% of HSE06's gap. From the vacuum, the 4 functionals' (+1/0) levels span 1.88 eV, or 33% of HSE06's gap. From the vacuum, the 4 functionals' (0/-1) levels span 0.53 eV, or 9% of HSE06's gap. From the vacuum, the 4 functionals' (-1/-2) levels span 0.26 eV, or 5% of HSE06's gap.", "states": [{"charge": 2, "method": "HSE06", "net_spin_μB": 0, "structure": "One O lies 0.05 Å along the normal and 0.81 Å sideways from a site of B, with 1 C at 1.30 Å and 1 N at 1.45 Å. From it, that site's other neighbours are 1 N at 2.30 Å. One C lies 0.08 Å along the normal and 0.86 Å sideways from a site of B, with 1 N at 1.30 Å, 1 O at 1.30 Å and 1 B at 1.68 Å. A site of N is empty, and around it B–B is 3.14 Å, against 2.50 Å in the perfect sheet. The two sites are 1.44 Å apart. The sheet bends by 1.2 Å across the cell. The O and the C are 1.30 Å apart.", "Bader_charges_e": ["O -0.96", "C +0.89"], "one_electron_levels_in_the_gap_eV": {"HSE06": ["1.72: empty, 36% on C, 28% on B, 26% on N, 10% on O", "3.62: empty, 45% on B, 33% on N, 18% on O, 5% on C", "4.24: empty, 70% on B, 24% on N", "4.74: empty, 55% on B, 31% on N, 12% on O", "4.93: empty, 51% on B, 34% on N, 11% on O", "5.37: empty, 72% on B, 27% on N", "5.47 (×2): empty, 58% on B, 34% on N", "5.58: empty, 73% on B, 27% on N"], "r²SCAN+rVV10 with spin–orbit coupling": ["0.85 (×2): empty", "2.24 (×2): empty", "3.51 (×2): empty", "3.86 (×2): empty", "4.13 (×2): empty", "4.64 (×2): empty", "4.73 (×2): empty", "4.83 (×2): empty", "4.93 (×2): empty", "5.00 (×2): empty"]}, "charge_correction_eV": 3.52, "nearest_atoms": ["O -0.60 -0.08 0.31", "C 0.64 -0.09 -0.09", "N 1.35 -1.16 -0.28", "N -1.45 -1.24 0.47", "B 1.44 1.37 -0.33", "B -1.58 1.49 0.49", "B 2.70 -0.60 -0.61", "B -2.73 -0.64 0.70", "N 2.66 0.81 -0.70", "N -2.70 0.79 0.78", "N 1.25 2.79 -0.17", "N -1.26 2.81 0.29", "B 1.24 -2.72 -0.15", "B -1.27 -2.71 0.27", "N -0.01 -3.38 0.05", "B 0.01 3.55 0.06"], "next_states_found": [{"higher_by_eV": {"HSE06": 2.04}, "net_spin_μB": 0, "structure": "One O lies 0.12 Å along the normal and 0.16 Å sideways from a site of B, with 1 C at 1.28 Å and 1 N at 1.40 Å. From it, that site's other neighbours are 1 N at 1.98 Å. One C lies 0.05 Å along the normal and 0.11 Å sideways from a site of N, with 1 O at 1.28 Å and 2 B at 1.55 and 1.59 Å. The two sites are 1.44 Å apart. The sheet bends by 0.4 Å across the cell. The O and the C are 1.28 Å apart."}]}, {"charge": 1, "method": "HSE06", "net_spin_μB": 1, "structure": "One O lies 0.27 Å along the normal and 0.85 Å sideways from a site of B, with 1 C at 1.38 Å, 1 N at 1.49 Å and 1 B at 1.63 Å. From it, that site's other neighbours are 1 N at 2.38 Å. One C lies 0.90 Å sideways from a site of B, with 1 O at 1.38 Å, 1 N at 1.39 Å and 1 B at 1.58 Å. A site of N is empty, and around it B–B is 3.02 Å, against 2.50 Å in the perfect sheet. The two sites are 1.44 Å apart. The sheet bends by 1.2 Å across the cell. The O and the C are 1.37 Å apart.", "largest_moments_μB": ["C 0.47", "N 0.11", "B 0.09", "O 0.09"], "Bader_charges_e": ["O -0.98", "C +0.31"], "one_electron_levels_in_the_gap_eV": {"HSE06": ["0.77: up, filled, 38% on C, 34% on N, 20% on B, 8% on O", "4.26: up, empty, 44% on N, 27% on B, 24% on O, 5% on C", "4.95: up, empty, 69% on B, 23% on N, 5% on O", "5.49: up, empty, 73% on B, 26% on N", "5.57: up, empty, 49% on B, 41% on N, 6% on O", "3.05: down, empty, 37% on C, 32% on B, 23% on N, 8% on O", "4.42: down, empty, 42% on N, 28% on B, 23% on O, 7% on C", "5.02: down, empty, 69% on B, 24% on N, 5% on O", "5.56: down, empty, 65% on B, 31% on N", "5.63: down, empty, 57% on B, 37% on N"], "r²SCAN+rVV10 with spin–orbit coupling": ["1.38: empty", "1.82 (×2): empty", "4.34 (×2): empty", "4.76 (×2): empty", "5.02 (×2): empty", "5.14 (×2): empty", "5.19 (×2): empty"]}, "charge_correction_eV": 0.87, "nearest_atoms": ["O -0.58 -0.04 0.47", "C 0.60 -0.03 -0.23", "N 1.36 -1.19 -0.31", "N -1.46 -1.24 0.39", "B 1.41 1.31 -0.43", "B -1.47 1.32 0.47", "B 2.67 -0.66 -0.64", "B -2.74 -0.67 0.61", "N 2.67 0.76 -0.77", "N -2.70 0.75 0.70", "N -1.24 2.71 0.28", "B 1.25 -2.68 -0.16", "N 1.26 2.75 -0.25", "B -1.25 -2.71 0.25", "N 0.00 -3.39 0.06", "B 0.02 3.47 0.02"], "next_states_found": [{"higher_by_eV": {"HSE06": 0.06}, "net_spin_μB": 1, "structure": "One O lies 0.31 Å along the normal and 0.18 Å sideways from a site of B, with 1 C at 1.28 Å and 1 N at 1.38 Å. From it, that site's other neighbours are 1 N at 2.24 Å. One C lies 0.13 Å along the normal and 0.13 Å sideways from a site of N, with 1 O at 1.28 Å and 2 B at 1.54 and 1.60 Å. The two sites are 1.44 Å apart. The sheet bends by 0.7 Å across the cell. The O and the C are 1.28 Å apart."}]}, {"charge": 0, "method": "HSE06", "net_spin_μB": 0, "structure": "One O lies 0.53 Å along the normal and 0.11 Å sideways from a site of B, with 1 C at 1.35 Å and 1 N at 1.41 Å. From it, that site's other neighbours are 1 N at 2.21 Å. One C lies 0.23 Å along the normal and 0.11 Å sideways from a site of N, with 1 O at 1.35 Å and 2 B at 1.51 and 1.54 Å. The two sites are 1.44 Å apart. The sheet bends by 0.6 Å across the cell. The O and the C are 1.35 Å apart.", "largest_moments_μB": ["N 0.68", "C -0.40", "O -0.10", "B -0.08", "B -0.08"], "Bader_charges_e": ["O -0.75", "C -0.84"], "one_electron_levels_in_the_gap_eV": {"HSE06": ["3.46: up, empty, 35% on C, 32% on B, 17% on N, 15% on O", "1.34: down, filled, 35% on C, 29% on N, 19% on B, 17% on O", "3.52: down, empty, 73% on N, 17% on B, 9% on O"], "r²SCAN+rVV10 with spin–orbit coupling": ["0.08: filled", "1.23: filled", "2.49: empty", "2.55: empty"]}, "nearest_atoms": ["O -0.02 -0.67 0.47", "C 0.02 0.67 0.28", "N -1.22 -1.37 0.28", "B 1.36 1.39 0.07", "B -1.25 1.47 0.25", "N 1.54 -1.54 -0.84", "B -1.12 -2.81 0.09", "N 1.33 2.85 0.09", "B -2.46 -0.65 0.25", "N -2.49 0.77 0.29", "N 2.60 0.70 -0.17", "N -1.19 2.91 0.18", "B 1.38 -2.87 -0.40", "B 2.64 -0.72 -0.45", "N 0.12 -3.52 -0.09", "B 0.08 3.59 0.13"], "next_states_found": [{"higher_by_eV": {"HSE06": 0.01}, "net_spin_μB": 2, "structure": "One O lies 0.57 Å along the normal and 0.11 Å sideways from a site of B, with 1 C at 1.35 Å and 1 N at 1.41 Å. From it, that site's other neighbours are 1 N at 2.27 Å. One C lies 0.22 Å along the normal and 0.11 Å sideways from a site of N, with 1 O at 1.35 Å and 2 B at 1.51 and 1.54 Å. The two sites are 1.44 Å apart. The sheet bends by 0.7 Å across the cell. The O and the C are 1.36 Å apart."}, {"higher_by_eV": {"HSE06": 1.05}, "net_spin_μB": 0, "structure": "One O lies 2.11 Å along the normal and 0.38 Å sideways from a site of N, with 1 C at 1.22 Å. From it, that site's other neighbours are 2 B at 2.47 Å. One C lies 0.97 Å along the normal and 0.23 Å sideways from a site of N, with 1 O at 1.22 Å and 2 B at 1.57 Å. A site of B is empty, and around it N–N is 1.85 Å, against 2.50 Å in the perfect sheet. The two sites are 1.44 Å apart. The sheet bends by 0.5 Å across the cell. The O and the C are 1.22 Å apart."}]}, {"charge": -1, "method": "HSE06", "net_spin_μB": 1, "structure": "One O lies 2.08 Å along the normal and 0.25 Å sideways from a site of N, with 1 C at 1.23 Å. From it, that site's other neighbours are 2 B at 2.45 Å. One C lies 0.89 Å along the normal and 0.18 Å sideways from a site of N, with 1 O at 1.23 Å and 2 B at 1.58 Å. A site of B is empty, and around it N–N is 2.52 Å, against 2.50 Å in the perfect sheet. The two sites are 1.44 Å apart. The sheet bends by 0.5 Å across the cell. The O and the C are 1.23 Å apart.", "largest_moments_μB": ["N 0.41", "N 0.41"], "Bader_charges_e": ["O -1.15", "C -0.23"], "one_electron_levels_in_the_gap_eV": {"HSE06": ["0.75: up, filled, 81% on N, 19% on B", "0.86: up, filled, 84% on N, 15% on B", "1.20: up, filled, 84% on N, 13% on B", "1.86: up, filled, 51% on O, 25% on B, 16% on C, 8% on N", "5.46: up, empty, 50% on B, 18% on C, 16% on N, 16% on O", "0.99: down, filled, 78% on N, 22% on B", "1.03: down, filled, 84% on N, 16% on B", "1.36: down, filled, 81% on N, 14% on B", "1.84: down, filled, 52% on O, 25% on B, 16% on C, 7% on N", "4.30: down, empty, 84% on N, 15% on B", "5.47: down, empty, 50% on B, 18% on C, 17% on N, 15% on O"], "r²SCAN+rVV10 with spin–orbit coupling": ["0.12 (×2): filled", "0.78: filled", "0.89: filled", "1.00 (×2): filled", "1.23: filled", "1.41: filled", "2.14 (×2): filled", "3.36: empty", "4.52 (×2): empty"]}, "charge_correction_eV": 0.95, "nearest_atoms": ["O 0.00 0.12 2.51", "C 0.00 0.56 1.36", "N 1.26 -1.80 0.18", "N -1.26 -1.80 0.18", "B -1.33 1.12 0.70", "B 1.33 1.12 0.70", "B 2.44 -1.07 0.28", "B -2.44 -1.07 0.27", "B 1.23 -3.19 0.10", "B -1.23 -3.19 0.10", "N -1.27 2.55 0.49", "N 1.27 2.55 0.49", "N 2.51 0.39 0.42", "N -2.51 0.39 0.42", "B 0.00 3.26 0.45", "N 0.00 -3.96 0.06"], "next_states_found": [{"higher_by_eV": {"HSE06": 0.5}, "net_spin_μB": 1, "structure": "One O lies 0.86 Å along the normal and 0.15 Å sideways from a site of B, with 1 C at 1.35 Å and 1 N at 1.41 Å. From it, that site's other neighbours are 1 N at 2.48 Å. One C lies 0.37 Å along the normal and 0.12 Å sideways from a site of N, with 1 O at 1.35 Å and 2 B at 1.51 and 1.55 Å. The two sites are 1.44 Å apart. The sheet bends by 0.7 Å across the cell. The O and the C are 1.35 Å apart."}]}, {"charge": -2, "method": "HSE06", "net_spin_μB": 0, "structure": "One O lies 2.14 Å along the normal and 0.32 Å sideways from a site of N, with 1 C at 1.23 Å. From it, that site's other neighbours are 2 B at 2.40 and 2.46 Å. One C lies 0.89 Å along the normal and 0.19 Å sideways from a site of N, with 1 O at 1.23 Å and 2 B at 1.58 Å. A site of B is empty, and around it N–N is 2.81 Å, against 2.50 Å in the perfect sheet. The two sites are 1.44 Å apart. The sheet bends by 0.6 Å across the cell. The O and the C are 1.23 Å apart.", "Bader_charges_e": ["O -1.18", "C -0.22"], "one_electron_levels_in_the_gap_eV": {"HSE06": ["0.21 (×2): filled, 80% on N, 20% on B", "0.58: filled, 82% on N, 18% on B", "0.74: filled, 79% on N, 21% on B", "2.08: filled, 72% on N, 26% on B", "2.22: filled, 79% on N, 20% on B", "2.41: filled, 78% on N, 16% on B", "2.54: filled, 52% on O, 25% on B, 15% on C, 9% on N", "3.65: filled, 81% on N, 17% on B"], "r²SCAN+rVV10 with spin–orbit coupling": ["0.11 (×2): filled", "0.24 (×4): filled", "0.58 (×2): filled", "0.75 (×2): filled", "2.01 (×2): filled", "2.18 (×2): filled", "2.52 (×2): filled", "2.85 (×2): filled", "3.70 (×2): filled"]}, "charge_correction_eV": 3.7, "nearest_atoms": ["O 0.20 0.23 2.51", "C -0.01 0.51 1.33", "N 1.19 -1.79 -0.33", "B -1.42 1.05 0.84", "B 1.24 1.03 0.50", "N -1.40 -1.84 0.75", "B 1.14 -3.15 -0.10", "B -1.34 -3.17 0.38", "B 2.36 -1.14 -0.07", "N 1.17 2.50 0.35", "N -1.36 2.50 0.56", "N 2.43 0.34 0.13", "B -2.57 -1.16 0.65", "N -2.64 0.34 0.72", "B -0.09 3.19 0.42", "N -0.10 -3.93 0.09"], "next_states_found": [{"higher_by_eV": {"HSE06": 0.53}, "net_spin_μB": 0, "structure": "One O lies 1.03 Å along the normal and 0.16 Å sideways from a site of B, with 1 N at 1.42 Å and 1 C at 1.43 Å. From it, that site's other neighbours are 1 N at 2.60 Å. One C lies 0.48 Å along the normal and 0.09 Å sideways from a site of N, with 1 O at 1.43 Å and 2 B at 1.46 and 1.50 Å. The two sites are 1.44 Å apart. The sheet bends by 0.8 Å across the cell. The O and the C are 1.43 Å apart."}]}], "lowest_neutral_shapes_of_the_search": [{"method": "r²SCAN+rVV10, roughly, in the small cell", "above_the_lowest_eV": 0.0, "net_spin_μB": 2, "structure": "One O lies 0.62 Å along the normal and 0.12 Å sideways from a site of B, with 1 C at 1.36 Å and 1 N at 1.43 Å. From it, that site's other neighbours are 1 N at 2.26 Å. One C lies 0.26 Å along the normal and 0.10 Å sideways from a site of N, with 1 O at 1.36 Å and 2 B at 1.51 and 1.54 Å. The two sites are 1.44 Å apart. The sheet bends by 0.5 Å across the cell. The O and the C are 1.37 Å apart."}, {"method": "r²SCAN+rVV10, roughly, in the small cell", "above_the_lowest_eV": 0.49, "net_spin_μB": 2, "structure": "One O lies 1.95 Å along the normal and 0.35 Å sideways from a site of N, with 1 C at 1.19 Å. From it, that site's other neighbours are 2 B at 2.50 Å. One C lies 0.82 Å along the normal and 0.09 Å sideways from a site of N, with 1 O at 1.19 Å and 2 B at 1.66 Å. A site of B is empty, and around it N–N is 2.55 Å, against 2.50 Å in the perfect sheet. The two sites are 1.45 Å apart. The sheet bends by 0.2 Å across the cell. The O and the C are 1.19 Å apart."}, {"method": "r²SCAN+rVV10, roughly, in the small cell", "above_the_lowest_eV": 0.74, "net_spin_μB": 0, "structure": "One O lies 0.99 Å along the normal and 0.30 Å sideways from a site of B, with 1 C at 1.33 Å and 1 N at 1.44 Å. From it, that site's other neighbours are 1 N at 2.54 Å. One C lies 0.28 Å along the normal and 0.21 Å sideways from a site of N, with 1 O at 1.33 Å and 2 B at 1.60 Å. The two sites are 1.45 Å apart. The sheet bends by 0.5 Å across the cell. The O and the C are 1.33 Å apart."}, {"method": "r²SCAN+rVV10, roughly, in the small cell", "above_the_lowest_eV": 0.78, "net_spin_μB": 0, "structure": "One O lies 1.13 Å along the normal and 0.46 Å sideways from a site of B, with 1 C at 1.39 Å and 1 N at 1.45 Å. From it, that site's other neighbours are 1 N at 2.42 Å. One C lies 0.15 Å along the normal and 0.54 Å sideways from a site of N, with 1 O at 1.39 Å and 2 B at 1.64 and 1.79 Å. The two sites are 1.44 Å apart. The sheet bends by 0.4 Å across the cell. The O and the C are 1.39 Å apart."}], "the_same_neutral_atoms_as_another_defect": {"lower_by_eV": {"HSE06": 4.95, "r²SCAN+rVV10": 4.82}, "method": "HSE06", "net_spin_μB": 0, "structure": "One O lies 0.66 Å along the normal and 0.22 Å sideways from a site of N, with 2 B at 1.39 Å. One C lies 0.58 Å along the normal and 0.09 Å sideways from a site of B, with 2 N at 1.39 Å. The two sites are 1.44 Å apart. The sheet bends by 0.4 Å across the cell. The O and the C are 2.32 Å apart."}, "run_times": ["r²SCAN+rVV10 single point in our DFT code (50 atoms): 9 s on 4 vCPUs (AMD EPYC).", "r²SCAN+rVV10 rough relaxations of the search, up to eight in turn, in our DFT code, 17 runs (50 atoms): 48 to 1,213 s each on 4 vCPUs (AMD EPYC 9755).", "relaxations with a learned potential, and not DFT (50 atoms): 4 s on one shared H100.", "r²SCAN+rVV10 single point in our DFT code, 7 runs (162 atoms): 28 to 133 s each on 16 vCPUs (AMD EPYC, AMD EPYC 9755, Intel Xeon 6975P-C).", "r²SCAN+rVV10 relaxation in our DFT code, 11 runs (162 atoms): 149 to 1,183 s each on 16 vCPUs (AMD EPYC 9755, Intel Xeon 6975P-C).", "HSE06 single point in our DFT code (162 atoms): 16 s on one H200.", "HSE06 relaxation in our DFT code, 17 runs (162 atoms): 15 to 51 s each on one H100.", "r²SCAN+rVV10 search for a lower electronic state in our DFT code, 6 runs (162 atoms): 172 to 449 s each on 16 vCPUs (AMD EPYC 9755, Intel Xeon Platinum 8259CL).", "HSE06 search for a lower electronic state in our DFT code, 7 runs (162 atoms): 28 to 50 s each on one H100.", "screened hybrid single point in our DFT code (162 atoms): 33 s on one H200.", "screened hybrid single point with a search for a lower electronic state in our DFT code, 5 runs (162 atoms): 37 to 109 s each on one H100.", "rev-vdW-DF2 single point in our DFT code (162 atoms): 27 s on 16 vCPUs (AMD EPYC).", "rev-vdW-DF2 relaxation with a search for a lower electronic state in our DFT code, 5 runs (162 atoms): 198 to 454 s each on 16 vCPUs (AMD EPYC 9755, Intel Xeon 6975P-C).", "r²SCAN+rVV10 spin–orbit single point in our DFT code (162 atoms): 14 s on one H200.", "r²SCAN+rVV10 spin–orbit single point with a search for a lower electronic state in our DFT code, 5 runs (162 atoms): 14 to 29 s each on one H100."]}